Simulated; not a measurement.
{"formula": "MgAl2Si6O16", "space_group": "P1", "property": "large polarons", "method": {"name": "r²SCAN, by Fröhlich's model and Feynman's solution of it, from the band masses, the Born charges and the vibrations at Γ", "program": "dft", "known_error": "In our tests on six simple semiconductors and halides, the electrons' coupling lay within 20% of the value that follows from measurements in five (listed by Devreese, arXiv:cond-mat/0004497) and was half of it in CuCl (whose measured phonon we took from memory), and holes, edges of d or f bands and compounds of Pb, Bi or Po weren't tested."}, "notes": ["Masses are in electron masses, at the polar phonons' energy from each band edge, and α is the Fröhlich coupling. The model leaves out short-range forces, which can trap a carrier whatever its α.", "Here k is in the reciprocal vectors of the cell that is given.", "The remaining notes are on the crystal's structure and ground state.", "The gap in r²SCAN is typically 20 to 30% too narrow, by our tests."], "caution": "Some of these results are doubtful; see the notes after them.", "values": {"electron_frohlich_coupling": 2.13, "electron_polaron_binding_meV": 186, "electron_polaron_mass_m_e": 0.81, "hole_frohlich_coupling": null, "hole_polaron_binding_meV": null, "hole_polaron_mass_m_e": null, "mean_longitudinal_polar_phonon_meV": 85}, "structure": {"cell": {"a": 5.103, "b": 8.197, "c": 8.265, "alpha": 88.02, "beta": 89.12, "gamma": 85.61}, "sites": [["Mg", "1a", -0.0093, -0.0064, 0.0057], ["Al", "1a", 0.0727, 0.0368, 0.6625], ["Al", "1a", 0.7637, 0.7348, 0.1913], ["Si", "1a", 0.1948, 0.4015, 0.5255], ["Si", "1a", 0.2683, 0.2539, 0.189], ["Si", "1a", 0.267, 0.8916, 0.3342], ["Si", "1a", 0.5765, 0.8895, 0.831], ["Si", "1a", 0.7009, 0.5427, 0.6767], ["Si", "1a", 0.765, 0.3877, 0.029], ["O", "1a", 0.0564, 0.8386, 0.2008], ["O", "1a", 0.1326, 0.2325, 0.6097], ["O", "1a", 0.1253, 0.9094, 0.5055], ["O", "1a", 0.2293, 0.3823, 0.3297], ["O", "1a", 0.2721, 0.9643, 0.8332], ["O", "1a", 0.343, 0.071, 0.2556], ["O", "1a", 0.4622, 0.464, 0.593], ["O", "1a", 0.4892, 0.3058, 0.0601], ["O", "1a", 0.5293, 0.7732, 0.3385], ["O", "1a", 0.6112, 0.7278, 0.7257], ["O", "1a", 0.6708, 0.8537, 0.0152], ["O", "1a", 0.7875, 0.4357, 0.8398], ["O", "1a", 0.7772, 0.0251, 0.7731], ["O", "1a", 0.8087, 0.5334, 0.1419], ["O", "1a", 0.9533, 0.5393, 0.5555], ["O", "1a", 0.9974, 0.2367, 0.0783]], "relaxed_in": "r²SCAN", "starting_structure": "a calculated one from the Alexandria database"}, "ground_state": {"method": "r²SCAN", "program": "dft", "energy_above_hull_meV_per_atom": 57, "magnetic_order": "none"}, "notes_on_the_results": {"notes": ["ε∞ is 2.28 and ε₀ is 4.53, and 1/ε∞ − 1/ε₀, as a mean over directions, is 0.218. The longitudinal polar modes that screen most lie between 39 and 155 meV. One mean stands for them only roughly.", "Electrons, at Γ: the conductivity mass is 0.54, and α uses ⟨√m⟩² = 0.54. Summed over the polar modes, α is 2.13, and with a mean phonon of 85 meV the length √(ħ/2mω) is 9.2 Å. The polaron is bound by 186 meV, and its mass is 0.81.", "Holes, at the zone-boundary point k = (0, 0, 0.5): the conductivity mass is 6.7, and α uses ⟨√m⟩² = 8.9. Summed over the polar modes, α is 8.74, and with a mean phonon of 84 meV the length √(ħ/2mω) is 2.3 Å. The polaron is bound by 930 meV, and its mass is 840. With the band's anisotropy, the coupling is taken to add to the polaron's mass as α = 10.22 would in a round band. By direction and band, the masses run from about 3.2 to 36 or more, so one mass stands for them only roughly. The polaron's binding and mass are unsure, since so strongly coupled a carrier may well trap itself and hop, which a large polaron's model doesn't describe. None of these numbers for the holes counts as a value, since in r²SCAN another valley at a point near k = (−0.32, 0.41, 0.44), or a flat stretch of the band, lies within 0.05 eV of their edge, and the model leaves that out."]}, "run_times": {"this_property": ["r²SCAN DFPT Γ-point phonons, permittivity and Born charges with their ground state (25 atoms, 32 k-points, further k-points of its own for the field's response): 96 s on 16 vCPUs (Intel Xeon).", "r²SCAN single point with band energies, 5 runs (25 atoms, 32 k-points): from 17 s (bands at 30 k-points) to 68 s (bands at 189 k-points) on 16 vCPUs (Intel Xeon), summing to 3.2 min.", "Together these used 77 vCPU-minutes."]}}